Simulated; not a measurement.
{"step": "CHCCHCHCCH* + O* → CHCCHCHCC* + OH*", "face": "Mo(111)", "about": "Part of a network of reactions for the thermal atomic layer deposition of Mo on itself. The slab was cut from the crystal at rev-vdW-DF2's lattice (a = 3.149 Å), and is 9.7 Å thick, with its lowest 50% of atoms held. In rev-vdW-DF2 its surface energy is 8% above that of the lowest face that was tried, (110). In rev-vdW-DF2's tests of this slab with Cl, CO and an adatom, a finer k-mesh than the energies' moved an energy of adsorption by up to 0.03 eV (1.5%), a wider cell (where the site was the same) by 0.010 eV (0.6%), and more held layers by 0.06 eV (3.7%), where the percentages are of those energies' mean size.", "method": "Plane-wave PAW DFT in our DFT code. rev-vdW-DF2 made the structures and vibrations, from starts that learned potentials proposed, and r²SCAN+rVV10, optB88-vdW and RPBE are single points on those structures. optB88-vdW is close kin to rev-vdW-DF2, so their agreement shows little, and RPBE has no dispersion, so it binds large fragments too weakly. A star marks what is adsorbed. Each fragment is alone in its cell on a clean face, where a film that grows is crowded and rough. Energies are electronic, with no zero-point energy unless they say so. The slab is Mo84, with its lowest 42 atoms held, in a cell of 1.20 nm² by 25 Å, with a dipole correction. Its k-mesh is 2×2 shifted for structures and 3×3 shifted for energies, which are extrapolated from a Gaussian smearing of 0.2 eV. Each energy had a search for lower electronic states. rev-vdW-DF2's also tested for a magnet, and the other methods have spin only where it found one. Wavenumbers are with the slab held still, so by the reduced mass the stretch of a bond to one of its atoms is too low, by up to about half where that atom is much the lighter. Reactants and products are each at their lowest found, and apart, from runs that aren't among those timed here. Atoms count as bonded within 1.22 times the sum of their covalent radii plus 0.1 Å, and hollows of different stacking aren't told apart.", "search": "The learned potential PET-MAD began 18 scans and 40 guesses with the bonds half made, and refined the lowest, which it also tried at 24 other places. Another learned potential climbed from 32 copies of the lowest tops. DFT tried 4 of the lowest paths, and a lower one may exist. Moves between sites and conformers are taken to be faster than the step. One calculator jumped between all these structures, which is the likely cause of any warning on its trajectory's energy.", "known_errors": ["Against 15 barriers of small molecules on Ru, Rh, Ir and NiAl, derived from measurements (three are those of functionals that match molecular beams, one of them RPBE), the mean absolute error was 0.41 eV (46% of the mean size) in rev-vdW-DF2, 0.50 (55%) in r²SCAN+rVV10, 0.35 (39%) in optB88-vdW and 0.16 (18%) in RPBE. On average rev-vdW-DF2 put the 7 from the gas 0.56 eV (77%) too low, the 5 splittings on the surface 0.29 eV (31%) too low and the 3 recombinations 0.28 eV (22%) too high. In rev-vdW-DF2, 29 differences between them of over 0.2 eV (0.87 on average) were 58% off, and 86% had the right sign. So rev-vdW-DF2 missed our pass mark (0.2 eV and 25%, with differences under 50% off and 85% right in sign). RPBE met it. Trends between faces are barely tested. No measured case had a halogen, a precursor or a large ligand, or was on Mo or a silicide.", "A random 162 steps were searched again on PET-MAD alone, about three times as hard and from another seed. In rev-vdW-DF2 its top was over 0.1 eV lower (about 14% of a typical barrier) in 24, and that much higher in 11. Only 10 of the lower ones were converged saddles that lead to the products, and those were at most 0.5 eV lower.", "As a test of the program alone, VASP made r²SCAN+rVV10 single points on the same structures for 1099 steps of smaller fragments without spin. Its barriers differed from our DFT code's by a mean 0.004 eV (0.6% of their mean size), and by at most 0.03."], "outcome": "The top is a saddle that was converged on DFT's forces, with a negative curvature along its mode. DFT relaxations from its two sides gave the structures before and after it. Those could stop at 0.05 eV/Å, so either may be a shelf and no true minimum.", "top_above_the_reactants_eV": {"rev-vdW-DF2": 1.26, "r²SCAN+rVV10": 1.28, "optB88-vdW": 1.3, "RPBE": 1.12, "range": "0.18 eV, 15% of their mean size (0.04 eV without RPBE)"}, "reaction_energy_eV": {"rev-vdW-DF2": 0.36, "r²SCAN+rVV10": 0.33, "optB88-vdW": 0.34, "RPBE": 0.11, "range": "0.25 eV, 88% of their mean size (0.03 eV without RPBE)", "signs": "agree"}, "rates": {"about": "By transition-state theory, at kT/h over the highest in free energy of the top and the two sides, with no tunnelling, diffusion or count of equivalent paths. Where two fragments meet, a constant is per site, and is to be multiplied by both coverages. The adsorbate's atoms vibrate harmonically on a rigid slab, with imaginary modes and those under 50 cm⁻¹ raised to that, which understates the entropy of what is loosely bound.", "°C": [200, 300, 400], "forward": {"rev-vdW-DF2_zero_point_change_to_the_top_eV": -0.09, "rev-vdW-DF2_prefactor_over_the_top_at_300_°C_per_s": "8.0e+12", "log10_rate_constant_per_s": {"rev-vdW-DF2": [0.4, 2.6, 4.2], "r²SCAN+rVV10": [0.2, 2.4, 4.0], "optB88-vdW": [-0.1, 2.2, 3.9], "RPBE": [1.9, 3.8, 5.2], "range": [2.0, 1.6, 1.3], "range_without_RPBE": [0.5, 0.4, 0.3]}}, "backward": {"rev-vdW-DF2_zero_point_change_to_the_top_eV": -0.11, "rev-vdW-DF2_prefactor_over_the_top_at_300_°C_per_s": "2.4e+12", "log10_rate_constant_per_s": {"rev-vdW-DF2": [3.9, 5.4, 6.4], "r²SCAN+rVV10": [3.4, 5.0, 6.1], "optB88-vdW": [3.2, 4.8, 6.0], "RPBE": [2.7, 4.4, 5.6], "range": [1.2, 1.0, 0.8], "range_without_RPBE": [0.7, 0.6, 0.4]}}}, "in_rev-vdW-DF2": {"apart": {"CHCCHCHCCH*": "C to 4 Mo (×4); C to 1 Mo (×2)", "O*": "O to 4 Mo", "CHCCHCHCC*": "C to 4 Mo (×4); C to 1 Mo (×2)", "OH*": "O to 2 Mo"}, "along_the_path": {"before": {"eV_against_the_top_on_the_structures_mesh": -1.01, "parting_C1–H2_Å": 1.12, "forming_H2–O11_Å": 2.62, "bonded": "C to 4 Mo (×4); C to 1 Mo (×2); O to 2 Mo"}, "top": {"eV_against_the_top_on_the_structures_mesh": 0.0, "parting_C1–H2_Å": 1.41, "forming_H2–O11_Å": 1.29, "bonded": "C to 4 Mo (×4); H to 1 Mo; C to 1 Mo (×2); O to 2 Mo"}, "after": {"eV_against_the_top_on_the_structures_mesh": -0.92, "parting_C1–H2_Å": 2.84, "forming_H2–O11_Å": 0.98, "bonded": "C to 4 Mo (×4); C to 1 Mo (×2); O to 2 Mo"}}, "at_the_top": {"bonds_to_the_slab_Å": {"C1–Mo(s)": [2.23, 2.25, 2.26, 2.34], "H2–Mo(s)": [1.99], "C3–Mo(s)": [2.24, 2.29, 2.48, 2.5], "C4–Mo(s)": [2.33], "C6–Mo(s)": [2.3], "C8–Mo(s)": [2.23, 2.3, 2.41, 2.48], "C9–Mo(s)": [2.24, 2.3, 2.31, 2.42], "O11–Mo(s)": [2.01, 2.1]}, "own_bonds_Å": {"C1–C3": 1.48, "C3–C4": 1.45, "C4–C6": 1.42, "C6–C8": 1.45, "C8–C9": 1.48}, "bader_charge_e": -3.6, "bader_charges_e": {"C1": -0.92, "C3": -0.53, "C4": -0.13, "C6": -0.15, "C8": -0.55, "C9": -0.71, "O11": -1.05}, "work_function_eV": {"clean": 4.27, "with_it": 4.2}, "d_band_centre_of_the_bonded_atoms_when_clean_eV": -0.17, "largest_move_of_a_slab_atom_Å": 0.18, "wavenumbers_cm-1": "1526i 222 242 272 287 297 320 345 378 384 424 457 496 515 541 612 661 695 756 817 851 933 1058 1070 1085 1128 1158 1327 1351 1486 2604 3029 3046", "structure_Å": "C1 0.00 0.00 0.59; H2 0.44 -1.15 1.30; C3 -1.42 -0.39 0.78; C4 -1.92 -1.20 1.88; H5 -1.27 -1.49 2.71; C6 -3.26 -1.67 1.86; H7 -3.63 -2.28 2.69; C8 -4.15 -1.32 0.76; C9 -5.53 -1.86 0.67; H10 -5.78 -2.48 1.58; O11 0.83 -2.38 1.23; Mo(s) -0.48 -0.70 -1.49; Mo(s) 1.24 1.36 -0.67; Mo(s) -1.30 1.77 0.04; Mo(s) 2.01 -1.09 0.08; Mo(s) -3.04 -0.07 -0.72; Mo(s) -2.18 -2.67 0.09; Mo(s) -4.65 -2.14 -1.45; Mo(s) -5.55 0.35 0.02; Mo(s) -7.28 -1.57 -0.70; Mo(s) -6.33 -4.05 0.04; Mo(s) 0.42 -3.16 -0.58"}}, "run_times": ["a search for a fragment's poses with the learned potential PET-MAD (94 atoms): 500 s on 16 vCPUs (AMD EPYC).", "a search for a step's saddles with the learned potential PET-MAD (95 atoms): 2,322 s on 16 vCPUs (Intel Xeon).", "rev-vdW-DF2 search for a saddle and its ends in our DFT code, with the learned potential PET-MAD choosing the steps, 2 runs (95 atoms): 725 to 1,010 s each on 16 vCPUs (AMD EPYC).", "rev-vdW-DF2 relaxation of a slab in our DFT code (84 atoms): 71 s on 16 vCPUs (Intel Xeon).", "rev-vdW-DF2 single point on a slab in our DFT code, with a search for lower electronic states, 3 runs (84 to 95 atoms): 55 to 929 s each on 16 vCPUs (AMD EPYC, Intel Xeon).", "r²SCAN+rVV10 single point on a slab in our DFT code, with a search for lower electronic states, 2 runs (84 to 95 atoms): 183 to 569 s each on 16 vCPUs (AMD EPYC, Intel Xeon).", "optB88-vdW single point on a slab in our DFT code, with a search for lower electronic states, 2 runs (84 to 95 atoms): 81 to 103 s each on 16 vCPUs (AMD EPYC, Intel Xeon).", "RPBE single point on a slab in our DFT code, with a search for lower electronic states, 2 runs (84 to 95 atoms): 161 to 168 s each on 16 vCPUs (Intel Xeon).", "searches for saddles and their ends with a learned potential, and not DFT (95 atoms): 23 s on one shared H100.", "rev-vdW-DF2 force constants of an adsorbate by finite differences in our DFT code, 2 runs (95 atoms): 865 to 1,845 s each on 16 vCPUs (AMD EPYC, Intel Xeon)."]}